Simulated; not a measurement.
{"material": "amorphous SiO₂/largely crystalline HfO₂ with an oxide layer of 75% Rb and 25% Ta", "family": "dipole layers between amorphous silica and largely crystalline hafnia", "design": {"dopant": "Ta", "codopant": "Rb", "share": 75}, "added_cations_1e14_per_cm2": {"Rb": 5.44, "Ta": 1.81}, "method": "Learned potentials made this structure. NEP89 quenched the two films, and PET-MAD relaxed them, and then, with every mass set to 25 u, melted the middle of the stack at 5000 K, held it at 3200 K for 4.5 ps, cooled it to 1400 K in 9 ps and then to 100 K, and relaxed it. r²SCAN at 500 eV (PAW, Γ point, dipole correction) then relaxed it for up to 12 steps, towards 0.12 eV/Å. Atoms tagged 0 stayed where the potentials put them, and those tagged 2 moved as one body. The undoped stacks' and crystalline oxides' values were calculated beforehand in the DFT code, with the same PAW files. A threshold shift is the vacuum step of a blank, which is the same stack with a layer of HfO₂, less this stack's.", "check_against_measurements": "This method missed its check: for six elements, differences between mean shifts were 0.32 V off, where 0.25 was allowed and predicting no change gives 0.44. That supports a large change's direction, and not its size. The other quantities are unchecked. No measured shift was compared for Rb.", "limits": "There is no silicon channel, gate metal or fixed charge, and the layer was put at the interface by hand. The potentials have no explicit long-range electrostatics. PET-MAD's energies favour large dipoles more than r²SCAN's do, so it probably exaggerates differences between layers. The slab's free faces can set its gap. The melt's height is fixed by an assumed volume for each oxide, which the added thickness mostly repeats.", "note": "This is one small glass. Its step scatters from glass to glass by 0.6 to 1.2 V, depending on the layer, so only the mean of many is a prediction. A state's shares are as the DFT code divides it among the atoms, and another division would give other shares.", "zero_of_the_shifts": "The blank only adds HfO₂ to HfO₂, which should shift nothing, yet its vacuum step lies 0.26 ± 0.05 V from that of the stack with no layer, for an unknown cause. So the zero of these shifts is unsure by about that much, and those from the blank were mostly more negative than the measured ones.", "threshold_shift_of_all_cells_V": {"mean": -1.514, "standard_error": 0.102, "cells": 122, "mean_from_the_stack_with_no_layer": -1.242}, "r2SCAN": {"vacuum_step_hafnia_less_silica_eV": -0.63, "slab_gap_eV": 4.182, "highest_filled_state_shares": {"Si": 0.05, "O": 0.94, "Hf": 0.0, "Rb": 0.01, "Ta": 0.0}, "lowest_empty_state_shares": {"Si": 0.24, "O": 0.63, "Hf": 0.08, "Rb": 0.04, "Ta": 0.0}, "threshold_shift_V": -1.392, "largest_force_left_eV_per_angstrom": 0.118, "dopants": {"Rb": {"effective_coordination_number": 4.68, "oxygen_bond_angstrom": 2.919, "share_of_its_oxygens_on_Si": 0.5, "share_of_its_oxygens_on_Hf": 0.36}, "Ta": {"effective_coordination_number": 4.71, "oxygen_bond_angstrom": 1.925, "share_of_its_oxygens_on_Si": 0.1, "share_of_its_oxygens_on_Hf": 0.6}}, "Si_O_Si_bridges": 46, "oxygens_on_one_Si": 4, "O_O_bonds": 0}, "structure_from_the_learned_potentials": {"cell_angstrom": [10.5, 10.5, 30.0], "elements": "Si O Si O Si O Si Si O O O Si O Si O O O Si O O O O Si O Si O O O O Si O O O O O O Si Si Si Si Si O O O O O Si O O O O O O O O O Si O O O Si Si O O O Si O Si O O Si Si O O Hf Hf O O Hf O Hf O O O O Hf Hf O Hf O Hf O O Hf O O O O O Hf O Hf O O O O Hf O O O O Hf O O Hf O O Hf Hf O O Hf O Hf Hf O Hf O O O Hf O O O Hf O O O O O O Hf Hf O Rb O Ta O O Rb O Rb Rb O Ta O Rb O Rb O", "tags": "0101000011111101111111011001100100101110100001111000001000010100110100101212211221211221122211122111212111112212111122111222121212212212221212221111111111111111", "positions_angstrom": [[3.743, 9.258, 7.478], [5.975, 3.771, 10.929], [0.996, 9.025, 6.636], [2.349, 0.41, 13.001], [5.669, 6.847, 7.644], [3.729, 0.395, 7.691], [1.188, 6.043, 6.317], [9.689, 3.949, 6.086], [8.131, 7.542, 13.684], [3.247, 5.717, 14.869], [9.579, 3.986, 12.502], [8.544, 0.195, 9.03], [1.343, 7.402, 10.323], [2.885, 3.002, 11.805], [6.398, 7.084, 9.069], [7.503, 5.725, 11.808], [4.982, 5.524, 12.744], [8.523, 3.185, 13.455], [0.203, 4.553, 10.125], [8.391, 0.03, 10.638], [7.004, 3.799, 13.412], [2.265, 6.031, 12.427], [3.985, 4.706, 6.438], [1.315, 2.749, 11.711], [3.436, 5.303, 13.382], [5.349, 4.508, 5.512], [6.988, 3.467, 7.346], [9.564, 2.208, 10.72], [3.213, 3.664, 13.239], [10.188, 5.199, 8.751], [9.614, 4.097, 7.713], [10.334, 0.119, 12.302], [8.946, 6.193, 9.036], [3.477, 3.138, 6.677], [10.127, 6.593, 12.189], [4.702, 2.614, 8.758], [6.324, 4.732, 12.223], [8.494, 6.98, 12.274], [4.649, 3.092, 10.282], [4.295, 1.884, 7.374], [10.438, 3.444, 11.24], [2.595, 9.152, 6.329], [4.532, 5.652, 7.689], [8.241, 4.316, 5.38], [0.747, 9.041, 8.247], [3.348, 4.049, 10.589], [1.141, 7.087, 11.914], [8.341, 9.056, 8.603], [1.382, 8.502, 12.697], [8.18, 1.117, 6.342], [0.695, 7.567, 5.97], [9.844, 1.242, 8.351], [0.072, 10.287, 6.148], [0.232, 5.026, 5.499], [1.692, 9.981, 10.55], [2.716, 5.594, 5.913], [6.854, 4.629, 6.195], [5.634, 1.477, 6.562], [7.288, 1.22, 8.753], [4.059, 1.92, 11.336], [9.772, 1.103, 6.7], [9.151, 0.971, 11.678], [5.046, 8.304, 7.141], [3.22, 8.6, 8.871], [8.194, 7.903, 10.922], [8.017, 7.552, 9.355], [6.85, 6.189, 6.705], [1.724, 8.746, 9.504], [0.929, 5.877, 7.928], [10.278, 2.436, 5.902], [1.33, 10.057, 12.145], [7.044, 1.832, 7.257], [2.243, 8.722, 16.255], [3.009, 3.073, 22.607], [7.224, 0.773, 17.978], [1.76, 6.565, 24.193], [5.863, 4.82, 24.617], [9.76, 8.317, 20.991], [2.757, 10.125, 20.465], [0.613, 4.816, 24.62], [1.76, 3.067, 24.193], [4.321, 1.302, 20.947], [8.258, 3.067, 22.608], [5.772, 2.137, 18.225], [6.877, 4.097, 20.276], [9.672, 8.315, 23.089], [7.01, 3.068, 24.194], [4.199, 4.693, 20.989], [2.053, 3.394, 20.609], [0.616, 8.316, 24.614], [4.422, 8.319, 23.089], [5.537, 10.069, 22.804], [6.653, 0.117, 19.91], [3.482, 6.554, 20.332], [8.531, 2.25, 18.681], [0.615, 1.318, 24.616], [8.257, 6.57, 22.607], [9.343, 1.243, 20.976], [0.222, 3.202, 19.73], [5.63, 8.807, 19.366], [3.056, 4.821, 24.566], [7.356, 6.224, 20.484], [0.286, 6.564, 22.804], [3.298, 3.186, 19.15], [1.88, 8.054, 20.258], [1.318, 10.049, 18.822], [8.402, 9.824, 20.549], [0.525, 7.284, 18.077], [0.288, 3.068, 22.803], [3.007, 10.067, 22.606], [9.092, 10.252, 18.716], [9.673, 4.816, 23.09], [1.661, 5.418, 20.336], [4.256, 8.419, 21.021], [9.888, 1.363, 15.693], [6.432, 9.344, 17.643], [8.307, 1.321, 24.565], [1.759, 10.066, 24.191], [0.093, 1.207, 19.037], [1.632, 1.318, 20.566], [3.29, 6.933, 18.337], [9.673, 1.318, 23.09], [5.865, 1.318, 24.619], [7.009, 6.568, 24.192], [5.106, 2.864, 19.913], [3.057, 8.318, 24.564], [0.059, 6.731, 19.991], [3.057, 1.319, 24.559], [7.124, 8.262, 20.717], [8.304, 4.819, 24.562], [4.422, 4.819, 23.09], [9.41, 5.048, 21.009], [8.308, 8.318, 24.566], [8.257, 10.069, 22.608], [8.734, 3.195, 20.405], [5.536, 3.068, 22.805], [3.008, 6.568, 22.607], [5.866, 8.32, 24.616], [3.779, 9.585, 18.813], [0.284, 10.067, 22.804], [8.671, 6.539, 19.13], [4.425, 1.318, 23.088], [7.011, 10.068, 24.195], [5.536, 6.57, 22.802], [2.972, 3.48, 16.553], [3.327, 1.029, 15.689], [2.079, 8.382, 18.074], [9.262, 3.122, 14.865], [0.541, 10.485, 15.001], [5.088, 7.369, 15.892], [4.103, 9.271, 14.231], [0.467, 5.999, 15.18], [5.697, 1.144, 14.373], [8.114, 0.685, 16.153], [2.606, 10.135, 14.868], [0.445, 1.877, 17.218], [8.754, 8.358, 16.408], [5.589, 6.691, 19.53], [5.112, 8.485, 11.782], [8.32, 1.618, 12.922]]}, "structure_after_r2SCAN": {"cell_angstrom": [10.5, 10.5, 30.0], "elements": "Si O Si O Si O Si Si O O O Si O Si O O O Si O O O O Si O Si O O O O Si O O O O O O Si Si Si Si Si O O O O O Si O O O O O O O O O Si O O O Si Si O O O Si O Si O O Si Si O O Hf Hf O O Hf O Hf O O O O Hf Hf O Hf O Hf O O Hf O O O O O Hf O Hf O O O O Hf O O O O Hf O O Hf O O Hf Hf O O Hf O Hf Hf O Hf O O O Hf O O O Hf O O O O O O Hf Hf O Rb O Ta O O Rb O Rb Rb O Ta O Rb O Rb O", "tags": "0101000011111101111111011001100100101110100001111000001000010100110100101212211221211221122211122111212111112212111122111222121212212212221212221111111111111111", "positions_angstrom": [[3.743, 9.258, 7.478], [6.01, 3.846, 10.88], [0.996, 9.025, 6.636], [2.409, 0.401, 13.083], [5.669, 6.847, 7.644], [3.729, 0.395, 7.691], [1.188, 6.043, 6.317], [9.689, 3.949, 6.086], [8.054, 7.723, 13.604], [3.393, 5.856, 14.902], [9.6, 3.97, 12.526], [8.552, 0.193, 9.024], [1.33, 7.435, 10.349], [2.927, 3.111, 11.822], [6.398, 7.084, 9.069], [7.546, 5.761, 11.836], [5.02, 5.563, 12.727], [8.526, 3.166, 13.452], [0.208, 4.577, 10.133], [8.489, 0.029, 10.626], [7.015, 3.804, 13.388], [2.301, 6.114, 12.478], [3.985, 4.706, 6.438], [1.366, 2.81, 11.726], [3.495, 5.388, 13.417], [5.349, 4.508, 5.512], [6.988, 3.467, 7.346], [9.64, 2.218, 10.705], [3.221, 3.77, 13.261], [10.188, 5.199, 8.751], [9.614, 4.097, 7.713], [10.395, 0.194, 12.361], [8.946, 6.193, 9.036], [3.477, 3.138, 6.677], [10.131, 6.634, 12.235], [4.702, 2.614, 8.758], [6.358, 4.762, 12.211], [8.505, 7.046, 12.276], [4.67, 3.15, 10.273], [4.295, 1.884, 7.374], [10.471, 3.466, 11.261], [2.595, 9.152, 6.329], [4.532, 5.652, 7.689], [8.241, 4.316, 5.38], [0.747, 9.041, 8.247], [3.38, 4.129, 10.574], [1.144, 7.12, 11.942], [8.324, 9.066, 8.576], [1.367, 8.53, 12.741], [8.18, 1.117, 6.342], [0.695, 7.567, 5.97], [9.844, 1.242, 8.351], [0.072, 10.287, 6.148], [0.232, 5.026, 5.499], [1.713, 9.996, 10.59], [2.716, 5.594, 5.913], [6.854, 4.629, 6.195], [5.634, 1.477, 6.562], [7.288, 1.22, 8.753], [4.09, 2.017, 11.362], [9.772, 1.103, 6.7], [9.21, 0.995, 11.672], [5.046, 8.304, 7.141], [3.22, 8.6, 8.871], [8.233, 7.921, 10.889], [8.018, 7.556, 9.341], [6.85, 6.189, 6.705], [1.732, 8.771, 9.526], [0.929, 5.877, 7.928], [10.278, 2.436, 5.902], [1.378, 10.085, 12.202], [7.044, 1.832, 7.257], [2.393, 9.132, 16.626], [3.099, 3.43, 22.994], [7.345, 1.084, 18.361], [1.851, 6.922, 24.58], [5.954, 5.176, 25.004], [9.859, 8.667, 21.375], [2.85, 10.512, 20.861], [0.704, 5.172, 25.006], [1.851, 3.424, 24.58], [4.417, 1.667, 21.311], [8.349, 3.423, 22.994], [5.889, 2.46, 18.576], [6.99, 4.436, 20.626], [9.762, 8.672, 23.476], [7.101, 3.424, 24.58], [4.278, 5.029, 21.362], [2.175, 3.747, 20.97], [0.706, 8.672, 25.0], [4.513, 8.676, 23.476], [5.628, 10.426, 23.19], [6.759, 0.448, 20.275], [3.588, 6.903, 20.717], [8.639, 2.57, 19.06], [0.706, 1.674, 25.003], [8.348, 6.927, 22.993], [9.45, 1.599, 21.352], [0.33, 3.564, 20.06], [5.727, 9.143, 19.766], [3.147, 5.177, 24.952], [7.481, 6.576, 20.881], [0.377, 6.92, 23.19], [3.408, 3.539, 19.485], [1.984, 8.407, 20.629], [1.421, 10.424, 19.217], [8.506, 10.178, 20.949], [0.663, 7.673, 18.45], [0.379, 3.424, 23.19], [3.097, 10.423, 22.992], [9.198, 10.581, 19.113], [9.764, 5.172, 23.477], [1.768, 5.776, 20.69], [4.352, 8.778, 21.399], [9.988, 1.523, 15.946], [6.494, 9.667, 18.019], [8.398, 1.678, 24.952], [1.85, 10.422, 24.577], [0.182, 1.577, 19.371], [1.726, 1.698, 20.934], [3.413, 7.317, 18.719], [9.764, 1.675, 23.476], [5.955, 1.674, 25.005], [7.099, 6.925, 24.579], [5.216, 3.211, 20.252], [3.148, 8.674, 24.95], [0.185, 7.101, 20.364], [3.147, 1.676, 24.945], [7.232, 8.607, 21.1], [8.395, 5.175, 24.948], [4.513, 5.175, 23.477], [9.505, 5.411, 21.385], [8.398, 8.675, 24.952], [8.347, 10.426, 22.994], [8.856, 3.547, 20.774], [5.627, 3.425, 23.191], [3.098, 6.925, 22.993], [5.956, 8.677, 25.003], [3.873, 9.962, 19.208], [0.375, 10.423, 23.19], [8.78, 6.911, 19.506], [4.515, 1.674, 23.474], [7.101, 10.424, 24.581], [5.627, 6.926, 23.189], [3.06, 3.68, 16.814], [3.484, 1.337, 15.668], [2.216, 8.787, 18.456], [9.189, 3.058, 14.893], [0.643, 10.654, 15.205], [5.067, 7.515, 16.294], [4.134, 9.36, 14.516], [0.914, 6.989, 15.322], [6.027, 1.002, 14.73], [8.271, 0.847, 16.544], [2.698, 10.385, 15.03], [0.496, 2.119, 17.482], [8.767, 8.47, 17.061], [5.696, 7.027, 19.932], [5.374, 8.518, 12.194], [8.291, 1.632, 12.852]]}, "run_times": ["melt and quench of 2 cells with the learned potential PET-MAD, 64 runs (160 atoms): 2,483 to 6,581 s each on 4 vCPUs (AMD EPYC, Intel Xeon).", "r²SCAN relaxation, 122 runs (160 atoms): 119 to 1,539 s each on 16 vCPUs (AMD EPYC, Intel Xeon).", "HSE06 single point, 3 runs (160 atoms): 380 to 467 s each on 16 vCPUs (AMD EPYC)."]}